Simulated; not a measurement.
{"formula": "GdPdSi", "space_group": "Pmmn", "property": "Bader charges", "method": {"name": "r²SCAN, with Bader's analysis of the density", "program": "our DFT code", "known_error": "In our tests on over 100 crystals, our DFT code's and VASP's mean charges of an element differed by 0.01 e in the median, and by about 0.3 e at most, in perchlorates, where our DFT code's match a calculation with all the electrons."}, "notes": ["Sites are numbered by element in the order of the structure's list, and are given only where an element's atoms differ by 0.05 e or more.", "A Bader charge is not an oxidation state: in a salt it's usually smaller, and in an alloy it also counts how the atoms share the space.", "Our own script averages the atoms' charges, and gives any maximum of the density on a bond between two like atoms of a non-metal or metalloid to those atoms.", "Electrons between the atoms, as in an electride, count as an atom's unless the density has a maximum there.", "The remaining notes are on the crystal's structure and ground state.", "r²SCAN can choose the wrong magnetic order in a metal."], "caution": "The crystal's structure or ground state is in some doubt; see the notes after the results.", "values": {"mean_charges_e": {"Gd": 1.58, "Pd": -1.07, "Si": -0.51}, "charges_of_unlike_sites_e": {"Gd1": 1.53, "Gd2": 1.6, "Gd3": 1.59, "Si1": -0.57, "Si2": -0.45}, "mean_basin_volumes_Å3": {"Gd": 16.9, "Pd": 21.5, "Si": 18.9}}, "structure": {"origin_choice": 2, "cell": {"a": 4.348, "b": 14.148, "c": 7.464}, "sites": [["Gd", "2a", 0.25, 0.25, 0.1991], ["Gd", "2b", 0.25, 0.75, 0.2077], ["Gd", "4e", 0.25, 0.0025, 0.2904], ["Pd", "4e", 0.25, 0.1416, 0.5764], ["Pd", "4e", 0.25, 0.5945, 0.9185], ["Si", "4e", 0.25, 0.1032, 0.9078], ["Si", "4e", 0.25, 0.6588, 0.5901]], "relaxed_in": "r²SCAN", "starting_structure": "a calculated one from the Open Quantum Materials Database"}, "ground_state": {"method": "r²SCAN", "program": "our DFT code", "energy_above_hull_meV_per_atom": 0, "magnetic_order": "antiferromagnetic", "kind_of_order_is_decided_in_this_method": false}, "notes_on_the_results": {"notes": ["The remaining notes are on the crystal's structure and ground state.", "The magnetic order is undecided, since the lowest states are too close to rank with confidence."]}, "run_times": {"this_property": ["Our DFT code, r²SCAN single point with Bader charges (24 atoms, 216 k-points, spin-polarised): 5.1 min on 16 vCPUs (AMD EPYC)."]}}